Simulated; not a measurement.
{"formula": "FeAuO4", "space_group": "I4_1md", "property": "effective masses", "method": {"name": "r²SCAN+U without spin–orbit coupling or phonons, as the bare bands' conductivity masses, averaged over each edge's carriers at 300 K", "program": "The DFT code and BoltzTraP2 26.3.1", "known_error": "We have no test on magnets, whose masses depend strongly on the functional and the U."}, "notes": ["A carrier's mass is the harmonic mean over directions.", "The distance to the next band is the least at one k-point, among the states within 0.1 eV of the edge.", "Spin–orbit coupling on its heavy atoms can change the masses markedly.", "The moments are held in their order, which a real crystal may have lost at 300 K. Another order, even of nearly the same energy, can halve or double a heavy mass.", "These masses can depend strongly on the U, and with the same U two codes differed by a quarter in one of our tests. Real carriers in such a crystal may hop as small polarons, which are left out.", "Coordinates of k are in the reciprocal axes of the conventional cell.", "The remaining notes are on the crystal's structure and ground state.", "In our tests on oxides, the gap in r²SCAN with a U missed measured ones by 0.5 eV on average, and was about as often too wide as too narrow.", "r²SCAN+U can choose the wrong magnetic order, or give one to a crystal that really has none."], "caution": "Some of these results are doubtful; see the notes after them.", "values": {"electron_mass_mₑ": 0.65, "electron_masses_by_direction_mₑ": {"in the ab plane": 0.56, "along c": 1.0}, "electron_density_of_states_mass_mₑ": 2.3, "effective_density_of_conduction_states_at_300_K_per_cm3": 8.5e+19, "conduction_bottom_at": "near k = (0.62, 0, 0)", "distance_to_the_next_conduction_band_of_its_spin_eV": 0.26, "hole_mass_mₑ": 1.7, "hole_masses_by_direction_mₑ": {"in the ab plane": 1.5, "along c": 2.5}, "hole_density_of_states_mass_mₑ": 4.5, "effective_density_of_valence_states_at_300_K_per_cm3": 2.4e+20, "valence_top_at": "near k = (0.45, 0, 0.4)", "distance_to_the_next_valence_band_of_its_spin_eV": 0.09}, "structure": {"cell": {"a": 6.439, "c": 6.305}, "sites": [["Fe", "4a", 0, 0, 0], ["Au", "4a", 0, 0, 0.4829], ["O", "8b", 0, 0.1903, 0.7416], ["O", "8b", 0, 0.1949, 0.2386]], "relaxed_in": "r²SCAN+U (U = 2.5 eV on Fe)", "starting_structure": "a calculated one from the Alexandria database"}, "ground_state": {"method": "r²SCAN+U", "program": "dft", "energy_above_hull_meV_per_atom": 135, "magnetic_order": "antiferromagnetic"}, "notes_on_the_results": {"notes": ["The conduction band comes within 0.02 eV of its bottom at a point near k = (0.61, 0, 0) too.", "The valence band comes within 0.02 eV of its top at the zone-boundary point k = (0.5, 0, 0.5) too.", "HSE06 puts the conduction bottom near k = (0, 0, 0.88), so the electrons' masses may differ from these.", "HSE06 puts the valence top near k = (0.5, 0.5, 0.5), so the holes' masses may differ from these.", "The gap of these bands, 0.67 eV, is well under HSE06's, 1.56, but HSE06 can overstate the gaps of such compounds, so either may be the nearer.", "The remaining notes are on the crystal's structure and ground state.", "The crystal's relaxation began in space group Fdd2 with 12 atoms in the primitive cell, and ended within 0.03 Å of the higher symmetry of space group I4_1md."]}, "run_times": {"this_property": ["r²SCAN+U single point with band energies, 6 runs (12 atoms, 256 k-points, spin-polarised): from 13 s (bands at 2 k-points) to 43 s (bands at 320 k-points) on 16 vCPUs (AMD EPYC), summing to 3.1 min.", "BoltzTraP2, band interpolation and Boltzmann transport (12 atoms, 12 bands, 670 irreducible k-points): 17 s on 4 vCPUs (AMD EPYC).", "Together these used 52 vCPU-minutes."]}}